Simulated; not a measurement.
{"formula": "CaIn2S4", "space_group": "Cccm", "property": "point defect", "of": {"defect": "Ca on In's site"}, "method": {"name": "r²SCAN supercell at one k-point, searched from several starting structures in PBEsol, corrected for its size, and set against HSE06's band edges", "program": "VASP 6.6.1, with our DFT code for the band edges and the permittivity, and pydefect 0.10.1 for the correction", "known_error": "This sort of defect wasn't checked systematically, but donors' levels deeper than 0.1 eV were 0.4 eV from measured ones on average, and anion vacancies' 0.6 eV, and localised holes were up to 0.8 eV too deep; formation energies were 0.5 eV off for Schottky and Frenkel pairs, nearly all in halides, and a like calculation of neutral oxygen vacancies was 0.8 eV off."}, "notes": ["Charges from +3 to −1 were calculated, in a supercell of 56 atoms whose images lie 12.1 Å apart. There, at one mean-value k-point, away from Γ, VASP relaxed 14 defect structures with PBEsol, and then, with r²SCAN, the best at each charge that the defect held. A relaxation stops, often at its first step in the second functional, once it is predicted to gain under 4 meV more in the first or 8 meV in the second, and that gain is counted. One that runs out of steps may have up to 50 meV left. The size correction (after Kumagai and Oba) uses a static permittivity of 10.2 to 14.9 by axis.", "The remaining notes are on the crystal's structure and ground state.", "The gap in r²SCAN is typically 20 to 30% too narrow, by our tests."], "caution": "Some of these results are doubtful; see the notes after them.", "values": {"host_band_gap_eV": 3.11, "stable_charges": [1, 0, -1], "transition_levels": [{"charges": "+1/0", "above_valence_band_eV": 0.69, "below_conduction_band_eV": 2.41}, {"charges": "0/-1", "above_valence_band_eV": 0.78, "below_conduction_band_eV": 2.33, "kind": "hole localised at the defect"}], "formation_energy_with_fermi_level_at_valence_band_top_eV": {"+1": 1.13, "0": 1.83, "-1": 2.61}, "formation_energy_with_fermi_level_in_mid_gap_eV": 1.05, "growth_for_these_energies": {"favours_the_defect": "most", "chemical_potentials_from_elements_at_0_K_eV": {"Ca": -4.92, "In": -1.92}, "in_equilibrium_with": ["the phases into which the crystal would decompose, in its place", "elemental S", "solid CaS from the Materials Project", "solid In₂S₃ from the Materials Project"]}, "opposite_growth": {"chemical_potentials_from_elements_at_0_K_eV": {"Ca": -3.9, "In": -0.38}, "in_equilibrium_with": ["the phases into which the crystal would decompose, in its place", "solid CaS from the Materials Project", "solid InS from the Materials Project"], "adds_to_formation_energy_eV": 0.51}, "unpaired_electrons": {"+1": 0, "0": 1, "-1": 0}}, "structure": {"cell": {"a": 6.544, "b": 10.208, "c": 10.259}, "sites": [["Ca", "4a", 0, 0, 0.25], ["In", "8l", 0.0036, 0.2813, 0], ["S", "8k", 0.25, 0.25, 0.1818], ["S", "8l", 0.2117, 0.9292, 0]], "relaxed_in": "r²SCAN", "starting_structure": "a calculated one from the Open Quantum Materials Database"}, "ground_state": {"method": "r²SCAN", "program": "our DFT code", "energy_above_hull_meV_per_atom": 41, "magnetic_order": "none"}, "notes_on_the_results": {"notes": ["Aligned by the mean electrostatic potential, HSE06's valence-band top lies 0.39 eV below r²SCAN's, and its conduction-band bottom 0.09 eV above r²SCAN's, whose gap is 2.63 eV with the supercell's settings. Unless it is said below, a deep level stays put while those edges move, so its depth changes by that edge's shift.", "At the level (0/−1) the hole is localised on a pair of S that were 3.03 Å apart. Its energy is taken from the orbital that it empties, in the distorted cell with that orbital filled, since r²SCAN would spread it out, and moves with the valence-band top from r²SCAN to HSE06. In our tests holes that spread this far over their neighbours came out 0.2 to 0.3 eV too deep in a cell of the usual size.", "At a charge of −1, it has 5 S at 2.63 to 3.14 Å, where In had 4 S at 2.43 to 2.57 Å, and lies 0.3 Å off the site. At a charge of +1, it has 5 S at 2.71 to 3.07 Å, where In had 4 S at 2.43 to 2.57 Å, and lies 0.5 Å off the site, and one S atom has moved 0.9 Å away from the defect's site, and two S have formed a bond of 2.12 Å. At a charge of 0 the defect has the localised hole. It is shared by two S, which close from 3.03 to 2.60 Å and hold 39% and 20% of its orbital.", "These energies put the crystal 41 meV per atom above its competing phases of other formulas, so it is taken as level with them, which narrows the chemical potentials' range or fixes them.", "The following capture's numbers are only for information, and aren't settled, since the carrier is loosely trapped, and in GaN such a one's emission came out 0.8 eV too low. At a charge of 0 the defect can capture an electron from the conduction-band bottom, which frees 2.33 eV. The atoms then move, by 4.9 amu^½ Å in mass-weighted distance, and give 0.82 eV to phonons, so the emission peaks at 1.50 eV. Of that relaxation, 0.18 eV is the correction for the cell's size, mostly for the ions' polarisation beyond it. The motion and its forces are only those within the cell. By the forces that set off that motion, the phonons' mean energy is 32 meV, and so the Huang–Rhys factor is 25. That makes the band 0.38 eV wide at half its height in the cold, and 0.52 eV at 300 K. The two states' parabolas cross 0.69 eV up, which is the classical barrier to capture without light. Any error in HSE06's gap passes into these energies.", "With the Fermi level less than 0.50 eV below the conduction-band bottom its energy is below zero, so it would form until it had pushed the Fermi level back.", "The charge 0 is stable by only 0.04 eV, which is within this method's error, so it may not be stable at all. This Ca has no valence electron left to give once the defect's charge is −1, so at +1 the further holes are on the host's atoms. Only the nearest neighbours are listed, so longer bonds may be left out. HSE06 often makes so wide a gap too narrow, by a few tenths of an eV or, in the widest, by over 2 eV, so levels may lie further from one edge or both than is given, and one just inside the true gap may be missed. The edges' error also passes into the formation energies of charged states, and of those with a shallow or localised carrier."]}, "run_times": {"this_property": ["Our DFT code, r²SCAN single point (14 atoms, 32 k-points): 16 s on 4 vCPUs (Intel Xeon).", "Our DFT code, HSE06 single point with band energies (14 atoms, 32 k-points, bands at 4 k-points): 4.3 min on 16 vCPUs (Intel Xeon).", "Our DFT code, r²SCAN single point with band energies (14 atoms, 75 k-points, bands at 4 k-points): 28 s on 4 vCPUs (Intel Xeon).", "Our DFT code, r²SCAN DFPT Γ-point phonons, permittivity and Born charges with their ground state (14 atoms, 48 k-points, further k-points of its own for the field's response): 32 s on 16 vCPUs (AMD EPYC).", "pydefect, finite-size charge corrections, 22 runs: 2 to 4 s each on 4 vCPUs, summing to 56 s.", "Its runs, timed or not, include those on the perfect crystal, and any on an element, but not those behind its hull of competing phases."]}}